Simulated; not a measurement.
{"formula": "K3Zn2F7", "space_group": "I4/mmm", "property": "dielectric response", "method": {"name": "r²SCAN perturbation theory, at 0 K", "program": "dft", "known_error": "In our tests against measurements, in r²SCAN, electronic permittivities of main-group and closed-shell compounds were typically 4% too high (65 crystals), and static ones under 20 were 4% off (85, mostly measured at room temperature)."}, "notes": ["The indices and the reflectance, at normal incidence, hold well below the gap and above the vibrations, and the polarisability is by Clausius and Mossotti's relation. A single permittivity is a mean over directions, and the single index and the reflectance follow from the mean electronic permittivity. The principal indices are listed lowest first, and the birefringence is their spread.", "Tensors have x along a and y in the plane of a and b, and a Born tensor is that of the atom at its site's listed position, with a row for each direction of the field. An element's sites are numbered in the structure's order.", "The listed frequencies are harmonic, at Γ and transverse, with each degenerate set given once. Stability away from Γ wasn't calculated.", "The remaining notes are on the crystal's structure and ground state.", "The gap of a halide in r²SCAN is typically 25 to 35% too narrow, by our tests."], "values": {"static_permittivity": 7.47, "electronic_permittivity": 2.16, "ionic_permittivity": 5.3, "refractive_index": 1.47, "principal_refractive_indices": [1.467, 1.474, 1.474], "birefringence": 0.007, "reflectance_below_the_gap": 0.036, "electronic_polarisability_Å3_per_formula_unit": 11.5, "static_permittivity_tensor": [[8.25, 0, 0], [0, 8.25, 0], [0, 0, 5.9]], "electronic_permittivity_tensor": [[2.17, 0, 0], [0, 2.17, 0], [0, 0, 2.15]], "born_charges_e": [{"site": "K1", "mean": 1.17, "tensor": [[1.19, 0, 0], [0, 1.19, 0], [0, 0, 1.12]]}, {"site": "K2", "mean": 1.18, "tensor": [[1.14, 0, 0], [0, 1.14, 0], [0, 0, 1.24]]}, {"site": "Zn", "mean": 2.24, "tensor": [[2.29, 0, 0], [0, 2.29, 0], [0, 0, 2.14]]}, {"site": "F1", "mean": -1.13, "tensor": [[-0.9, 0, 0], [0, -0.9, 0], [0, 0, -1.59]]}, {"site": "F2", "mean": -1.13, "tensor": [[-0.98, 0, 0], [0, -0.98, 0], [0, 0, -1.44]]}, {"site": "F3", "mean": -1.15, "tensor": [[-1.68, 0, 0], [0, -0.92, 0], [0, 0, -0.85]]}], "infrared_active_frequencies_cm-1": [104, 127, 150, 151, 163, 173, 195, 233, 372, 425, 438], "permittivity_that_each_adds": [0.09, 1.78, 0.07, 0.25, 0.27, 0.07, 1.76, 0.52, 0.18, 0.28, 0.03], "other_optical_frequencies_cm-1": [65, 125, 143, 155, 174, 178, 179, 190, 292, 402, 423], "highest_polar_longitudinal_frequency_cm-1": 484}, "structure": {"cell": {"a": 4.05, "c": 21.085}, "sites": [["K", "2a", 0, 0, 0], ["K", "4e", 0, 0, 0.1844], ["Zn", "4e", 0, 0, 0.4035], ["F", "2b", 0, 0, 0.5], ["F", "4e", 0, 0, 0.3083], ["F", "8g", 0, 0.5, 0.0949]], "relaxed_in": "r²SCAN", "starting_structure": "a measured one from the Crystallography Open Database"}, "ground_state": {"method": "r²SCAN", "program": "dft", "energy_above_hull_meV_per_atom": 0, "magnetic_order": "none"}, "notes_on_the_results": {"notes": ["Of the 5.30 that the ions add to the mean permittivity, 1.78 comes from the vibration at 127 cm⁻¹ (kinetic energy 63% K and 27% F), 1.76 from that at 195 cm⁻¹ (67% F and 33% Zn) and 0.52 from that at 233 cm⁻¹ (62% F and 36% Zn). The polar vibrations' mean frequency, weighted by what each adds and taken over inverse squares, is 163 cm⁻¹.", "The lowest optical vibration's kinetic energy is 37% Zn, 32% F and 31% K, and the highest one's 93% F.", "The structure's symmetry forbids piezoelectricity."]}, "run_times": {"this_property": ["r²SCAN DFPT Γ-point phonons, permittivity and Born charges with their ground state (12 atoms, 64 k-points, further k-points of its own for the field's response): 53 s on 4 vCPUs (Intel Xeon 6975P-C)."]}}